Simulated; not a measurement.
{"formula": "SrLa14Mg", "space_group": "P4/mmm", "property": "magnetic ground state among collinear orders", "method": {"name": "r²SCAN", "program": "dft", "known_error": "On metals with no moment on V to Ni or in an f shell in our tests, it told rightly whether a magnet has a net moment or is an antiferromagnet in 4 of 7, gave moments to 7 of 18 that have no magnetic order, and made weak magnets' moments several times too large. Its competing phases and elements may have used any of our builds. Put on one zero, their energies agreed within 0.13 meV per atom in nine of ten, but about one magnetic run in fifty ended in another state."}, "notes": ["The moments are spins alone, and a site's is that within a sphere whose radius is about 0.4 of its atom's shortest bond.", "A label such as La1 counts that element's sites, in the structure's order."], "caution": "Some of these results are doubtful; see the notes after them.", "structure": {"cell": {"a": 7.515, "c": 10.444}, "sites": [["Sr", "1a", 0, 0, 0], ["La", "1b", 0, 0, 0.5], ["La", "1d", 0.5, 0.5, 0.5], ["La", "2e", 0, 0.5, 0.5], ["La", "2f", 0, 0.5, 0], ["La", "8r", 0.2633, 0.2633, 0.2528], ["Mg", "1c", 0.5, 0.5, 0]], "relaxed_in": "r²SCAN", "starting_structure": "a calculated one from the Alexandria database"}, "values": {"magnetic_order": "ferromagnetic", "kind_of_order_is_decided_in_this_method": false, "net_moment_μB_per_formula_unit": 0.55, "magnetisation_T": 0.011, "site_moments_μB": {"Sr": 0.06, "La1": -0.04, "La2": -0.06, "La3": -0.04, "La4": 0.15}, "spin_polarisation_at_fermi_level_percent": -7}, "ground_state": {"method": "r²SCAN", "program": "dft", "energy_above_hull_meV_per_atom": 58}, "notes_on_the_results": {"notes": ["The polarisation is averaged over about 0.1 eV, and is negative since it favours the minority spin.", "The magnetic order is undecided, since the lowest states are too close to rank with confidence. One of them has no moments, and the values are for another. DFT often gives a metal weak moments that the real one lacks, so this one's may not be real.", "This is the lowest state found from eight collinear starts. With the two compared states relaxed and with the full k-points, the best other state, which has no moments, lies 0.6 meV per magnetic atom higher. The atoms that count as magnetic here are 1/7 of the La."]}}